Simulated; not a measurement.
{"formula": "Ba2NpS4", "space_group": "Pbam", "property": "orbital make-up of the electronic states", "method": {"name": "r²SCAN+rVV10, with Löwdin's projections of the states", "program": "our DFT code", "known_error": "In our tests on 61 crystals, our DFT code and VASP agreed within 0.05 eV on a centre and 1 point on a share nine times in ten, but another choice of orbitals often changes a share by 10 to 60% of itself, and typically moves a centre by 0.1 eV, or by 0.3 for an early metal's d and 0.7 for a metal's p."}, "notes": ["Our DFT code projects the states on free atoms' orbitals, made orthogonal by Löwdin's method, and our own script averages over energy, so counts and shares are approximate.", "A shell's centre is the mean energy of the middle 80% of its filled states, over all its element's atoms, and its marks are the means around their 10% and 90% points. Its count includes its share of the bonds, so a formally empty shell has one too.", "Energies are from the valence-band top, and states are counted down to −12 eV, or −17 for Ba 5p, Np 6d and S 3p. A shell may have gaps between its marks, so its centre is a mean and needn't be a level. Weight in a distant band can pull a mark far out, and the centre too.", "In reality the 5f states of Np are much changed by spin–orbit coupling and by correlation, which are left out, so their figures are only a rough guide.", "The shares of the highest filled and the lowest empty state are means over any states that are degenerate with them. Those within 0.3 eV can differ, since a flatter band nearby can outweigh that state.", "The rest of the states lies in shells that aren't named, such as most elements' outer s, or in no orbital, as between the atoms. Most metals' empty p shells aren't projected on, so their neighbours' counts and shares take in part of that weight.", "The empty d shell of Ba is projected on for the shares, and not for the counts.", "The d shells of Ba and Np are wide enough to take in part of the neighbours' states, so their weight in the filled states can be too high.", "These states are calculated without spin–orbit coupling, which would split Ba 5p.", "The remaining notes are on the crystal's structure and ground state.", "A partly filled 5f shell has several states in r²SCAN, and a calculation can end in one that is up to 0.1 eV per atom above the lowest, with another gap and another ranking of the magnetic orders.", "The ground state's moments on neptunium are the spins alone, without the orbital moments that spin–orbit coupling brings. The real moments on neptunium, and their order, may be quite different, or they may vanish.", "r²SCAN puts the filled 5f levels of neptunium too high and the empty ones too low, so the real gap may be much wider than r²SCAN's.", "r²SCAN+rVV10 can choose the wrong magnetic order, or give one to a crystal that really has none."], "caution": "The crystal's structure or ground state is in some doubt; see the notes after the results.", "values": {"filled_shells": {"Ba 5p": {"electrons_per_atom": 6.0, "centre_eV": -12.22, "lower_mark_eV": -13.0, "upper_mark_eV": -10.9}, "Np 6d": {"electrons_per_atom": 2.3, "centre_eV": null, "lower_mark_eV": null, "upper_mark_eV": -1.8}, "Np 5f": {"electrons_per_atom": 3.9, "centre_eV": -0.78, "lower_mark_eV": -1.9, "upper_mark_eV": -0.1}, "S 3p": {"electrons_per_atom": 5.0, "centre_eV": -1.9, "lower_mark_eV": -3.0, "upper_mark_eV": -1.0}}, "shares_within_0.3_eV_of_the_valence_band_top_percent": {"Np 5f": 64, "S 3p": 30, "Ba 5d": 3, "the rest": 2}, "shares_within_0.3_eV_of_the_conduction_band_bottom_percent": {"Np 5f": 85, "S 3p": 8, "Ba 5d": 3, "Np 6d": 2, "the rest": 2}, "shares_of_the_highest_filled_state_percent": {"Np 5f": 59, "S 3p": 37, "Ba 5d": 1, "the rest": 2}, "shares_of_the_lowest_empty_state_percent": {"Np 5f": 81, "S 3p": 11, "Ba 5d": 4, "the rest": 3}, "other_spins_edge_below_the_valence_band_top_eV": 0.75, "other_spins_edge_above_the_conduction_band_bottom_eV": 0.93, "top_and_bottom_have_opposite_spins": false}, "structure": {"cell": {"a": 7.741, "b": 12.333, "c": 4.29}, "sites": [["Ba", "4g", 0.0775, 0.3202, 0], ["Np", "2b", 0, 0, 0.5], ["S", "4g", 0.2158, 0.0496, 0], ["S", "4h", 0.136, 0.8038, 0.5]], "relaxed_in": "r²SCAN+rVV10", "starting_structure": "a calculated one from the Alexandria database"}, "ground_state": {"method": "r²SCAN+rVV10", "program": "our DFT code", "energy_above_hull_meV_per_atom": 26, "magnetic_order": "ferromagnetic", "kind_of_order_is_decided_in_this_method": false}, "notes_on_the_results": {"notes": ["Part of Np 6d lies far down, among the s bands, which pull its lower mark down to −11.9 eV, and can pull its centre too, which comes out at −4.01 eV, so neither is given as a value.", "The highest energy at which Ba 5p holds most of the states is −11.97 eV, with no empty range between that and the next filled states.", "The remaining notes are on the crystal's structure and ground state.", "The magnetic order is undecided, since the lowest states are too close to rank with confidence.", "The gap depends on the order: in r²SCAN+rVV10 and on the same k-points, another state, with opposed spins and no net moment, has a gap that is 0.10 eV wider."]}, "run_times": {"this_property": ["Our DFT code, r²SCAN+rVV10 single point with density of states, 2 runs (14 atoms, 72 k-points, 455-point k-mesh for the density of states, spin-polarised): 85 s to 2.3 min each on 16 vCPUs (Intel Xeon).", "Of these, the runs added for the analysis of the shells (methods run: r²SCAN+rVV10) used 37 vCPU-minutes.", "Of these, the runs added for the analysis of the band edges (methods run: r²SCAN+rVV10) used 23 vCPU-minutes.", "A calculation may also rest on runs that weren't added for it."]}}